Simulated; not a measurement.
{"formula": "BeSiAs2", "space_group": "I-42d", "property": "point defect", "of": {"defect": "P on Si's site"}, "method": {"name": "DD-RSH-CAM supercell at one k-point, with the atoms held where r²SCAN left them after a search in PBEsol, and corrected for its size", "program": "VASP 6.6.1, with our DFT code for the band gap and the permittivities, and pydefect 0.10.1 for the correction", "known_error": "Seventeen donors' levels were 0.19 eV from measured ones on average, but the six deeper than 0.1 eV were 0.4 off and the worst 1.7."}, "notes": ["Charges from +1 to −1 were calculated, in a supercell of 48 atoms whose images lie 10.0 Å apart. There, at one mean-value k-point, away from Γ, VASP relaxed seven defect structures with PBEsol, and then, with r²SCAN, the best at each charge that the defect held. A relaxation stops, often at its first step in the second functional, once it is predicted to gain under 4 meV more in the first or 8 meV in the second, and that gain is counted. One that runs out of steps may have up to 50 meV left. The size correction (after Kumagai and Oba) uses a static permittivity of 10.5 to 10.8 by axis.", "Only the nearest neighbours are listed, so longer bonds may be left out.", "The remaining notes are on the crystal's structure and ground state.", "The gap in r²SCAN is typically 20 to 30% too narrow, by our tests."], "structure": {"cell": {"a": 5.334, "c": 10.646}, "sites": [["Be", "4a", 0, 0, 0], ["Si", "4b", 0, 0, 0.5], ["As", "8d", 0.2331, 0.25, 0.125]], "relaxed_in": "r²SCAN", "starting_structure": "a calculated one from the Materials Project"}, "values": {"host_band_gap_eV": 1.68, "stable_charges": [1, 0], "transition_levels": [{"charges": "+1/0", "above_valence_band_eV": 1.37, "below_conduction_band_eV": 0.31}]}, "ground_state": {"method": "r²SCAN", "program": "our DFT code", "energy_above_hull_meV_per_atom": 0, "magnetic_order": "none"}, "notes_on_the_results": {"notes": ["VASP then ran DD-RSH-CAM on three of the defect's structures and on the perfect cell, with the atoms held. Those are the states that were stable in r²SCAN or might become so, and the hybrid hasn't tested any other charge. The valence-band top is the perfect cell's highest level, moved by r²SCAN's step from its k-point to the true top, and the gap of 1.7 eV is DD-RSH-CAM's by our DFT code. DD-RSH-CAM's share of exact exchange falls from 100% at short range to 10% at long range, which is the inverse of the crystal's electronic permittivity, and is half way between at 0.4 Å.", "As the Fermi level rises through the gap, the defect's charge goes from +1 to 0. (+1/0) lies 1.37 eV above the valence-band top and 0.31 eV below the conduction-band bottom. No negative state was found to be stable in the gap (though the crossing (0/−1) lies only 0.07 eV inside the conduction band).", "Counting from the valence-band top, the study from r²SCAN's energies, in HSE06's gap of 1.7 eV, has (+1/0) at 1.27 eV. That puts (+1/0) 0.39 eV below HSE06's conduction-band bottom.", "At a charge of +1, it has 4 As at 2.36 Å, where Si had 4 As at 2.36 Å. At a charge of 0, with one unpaired electron and 68% of the atoms' spin on one P and three As, it has 4 As at 2.39 to 2.42 Å, where Si had 4 As at 2.36 Å."]}, "run_times": {"this_property": ["Our DFT code, r²SCAN DFPT permittivity and Born charges with their ground state (8 atoms, 147 k-points, further k-points of its own for the field's response): 14 s on 16 vCPUs (AMD EPYC).", "Our DFT code, RPA@r²SCAN dielectric matrix at one q-point with its ground state (8 atoms, 4 k-points, 632 empty bands, 150 eV screening cutoff): 14 s on 16 vCPUs (AMD EPYC).", "Our DFT code, DD-RSH-CAM single point (8 atoms, 5×5×5 k-mesh): 37 s on 16 vCPUs (AMD EPYC).", "Our DFT code, DD-RSH-CAM's screened stand-in single point with band energies (8 atoms, 5×5×5 k-mesh, bands at 2 k-points): 68 s on 16 vCPUs (AMD EPYC).", "Our DFT code, r²SCAN single point (8 atoms, 75 k-points): 7 s on 4 vCPUs (AMD EPYC).", "Our DFT code, HSE06 single point with band energies (8 atoms, 5×5×5 k-mesh, bands at 2 k-points): 38 s on 16 vCPUs (AMD EPYC).", "Our DFT code, r²SCAN single point with band energies (8 atoms, 147 k-points, bands at 4 k-points): 8 s on 4 vCPUs (AMD EPYC).", "Our DFT code, r²SCAN DFPT Γ-point phonons, permittivity and Born charges with their ground state (8 atoms, 147 k-points, further k-points of its own for the field's response): 25 s on 16 vCPUs (AMD EPYC).", "pydefect, finite-size charge corrections, 12 runs: 2 to 3 s each on 4 vCPUs, summing to 31 s.", "Its runs, timed or not, include those on the perfect crystal, and the semilocal search for the defect's structures."]}}